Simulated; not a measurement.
{"formula": "YFe2Ga3", "space_group": "Cmcm", "property": "plasma frequency and Fermi velocity", "method": {"name": "r²SCAN", "program": "The DFT code and BoltzTraP2 26.3.1", "known_error": "In our tests on 28 metals, its plasma frequencies missed the measured ones by 13% in the median and were mostly too high, most of all in the magnets Fe and FeSn, at 1.7 and 2.6 times the measured."}, "notes": ["BoltzTraP2 interpolated the bands from 1106 irreducible k-points. The sums over the Fermi surface are at 300 K, without spin–orbit coupling, averaged over magnetic domains. The plasma frequency is Drude's, unscreened. All electrons are taken to have one mean free path λ, which isn't calculated. Correlations that make electrons heavier are left out.", "These are the figures of the magnetic order that is given, and can change much with that order.", "The remaining notes are on the crystal's structure and ground state.", "r²SCAN puts the magnetic metals Cr, Fe and Co too low in energy beside many of their compounds, so one that has been made can seem unstable, most of all where that element is among its competing phases.", "r²SCAN can give a metal moments that are too large, or that the real one lacks, and can choose the wrong order."], "caution": "The crystal's structure or ground state is in some doubt; see the notes after the results.", "structure": {"cell": {"a": 9.644, "b": 8.209, "c": 5.052}, "sites": [["Y", "4c", 0, 0.1805, 0.25], ["Fe", "8e", 0.2809, 0, 0], ["Ga", "4c", 0, 0.5572, 0.25], ["Ga", "8g", 0.1889, 0.7724, 0.25]], "relaxed_in": "r²SCAN", "starting_structure": "a calculated one from the Alexandria database"}, "values": {"plasma_frequency_eV": 1.84, "rms_fermi_velocity_1e5_m_per_s": 2.06, "resistivity_times_mean_free_path_1e-16_ohm_m2": 33.8, "lowest_plasma_frequency_eV": 1.74, "highest_plasma_frequency_eV": 2.0, "resistivity_times_mean_free_path_along_best_axis_1e-16_ohm_m2": 29.7, "resistivity_times_mean_free_path_along_worst_axis_1e-16_ohm_m2": 36.5}, "ground_state": {"method": "r²SCAN", "program": "dft", "energy_above_hull_meV_per_atom": 127, "magnetic_order": "antiferromagnetic"}, "notes_on_the_results": {"notes": ["The plasma frequency is 2.00 eV along c, 1.78 along a and 1.74 along b, with a root mean square of 1.84. On their own k-mesh, these sums have 0.51 states per eV and atom at the Fermi level.", "The resistivity times λ is 29.7 × 10⁻¹⁶ Ω m² along c, 36.0 along b and 36.5 along a, with a harmonic mean of 33.8.", "The remaining notes are on the crystal's structure and ground state.", "In its magnetic order, a distortion shifts atoms by up to 0.02 Å, which is averaged out in the structure that is given."]}, "run_times": {"this_property": ["r²SCAN single point with band energies, 9 runs (24 atoms, 216 k-points, spin-polarised): from 56 s (bands at 154 k-points) to 7.1 min (bands at 320 k-points) on 16 vCPUs, summing to 24 min.", "BoltzTraP2, band interpolation and Boltzmann transport, 4 runs (24 atoms): from 4 s (18 bands, 57 irreducible k-points) to 11 s (20 bands, 1,106 irreducible k-points) on 4 vCPUs, summing to 23 s.", "Together these used 6.4 vCPU-hours."]}}